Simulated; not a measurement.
{"formula": "Ba2PdZn6Ga", "space_group": "R-3m", "property": "Bader charges", "method": {"name": "r²SCAN, with Bader's analysis of the density", "program": "our DFT code", "known_error": "In our tests on over 100 crystals, our DFT code's and VASP's mean charges of an element differed by 0.01 e in the median, and by about 0.3 e at most, in perchlorates, where our DFT code's match a calculation with all the electrons."}, "notes": ["A Bader charge is not an oxidation state: in a salt it's usually smaller, and in an alloy it also counts how the atoms share the space.", "Our own script averages the atoms' charges, and gives any maximum of the density on a bond between two like atoms of a non-metal or metalloid to those atoms.", "Electrons between the atoms, as in an electride, count as an atom's unless the density has a maximum there."], "values": {"mean_charges_e": {"Ba": 1.21, "Pd": -0.99, "Zn": -0.14, "Ga": -0.57}, "mean_basin_volumes_Å3": {"Ba": 29.1, "Pd": 23.5, "Zn": 19.4, "Ga": 25.0}}, "structure": {"cell": {"a": 6.627, "c": 17.614}, "sites": [["Ba", "6c", 0, 0, 0.2065], ["Pd", "3a", 0, 0, 0], ["Zn", "18h", 0.1317, 0.8683, 0.6203], ["Ga", "3b", 0, 0, 0.5]], "relaxed_in": "r²SCAN", "starting_structure": "a calculated one from the Alexandria database"}, "ground_state": {"method": "r²SCAN", "program": "our DFT code", "energy_above_hull_meV_per_atom": 62, "magnetic_order": "none"}, "run_times": {"this_property": ["Our DFT code, r²SCAN single point with Bader charges (10 atoms, 432 k-points): 31 s on 4 vCPUs (AMD EPYC)."]}}